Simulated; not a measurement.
{"formula": "Y3MgAl8", "space_group": "P3m1", "property": "plasma frequency and Fermi velocity", "method": {"name": "r²SCAN", "program": "The DFT code and BoltzTraP2 26.3.1", "known_error": "In our tests on 28 metals, its plasma frequencies missed the measured ones by 13% in the median and were mostly too high, most of all in the magnets Fe and FeSn, at 1.7 and 2.6 times the measured."}, "notes": ["BoltzTraP2 interpolated the bands from 806 irreducible k-points. The sums over the Fermi surface are at 300 K, without spin–orbit coupling. The plasma frequency is Drude's, unscreened. All electrons are taken to have one mean free path λ, which isn't calculated. Correlations that make electrons heavier are left out."], "caution": "The crystal's structure or ground state is in some doubt; see the notes after the results.", "values": {"plasma_frequency_eV": 3.54, "rms_fermi_velocity_1e5_m_per_s": 4.19, "resistivity_times_mean_free_path_1e-16_ohm_m2": 17.7, "lowest_plasma_frequency_eV": 3.23, "highest_plasma_frequency_eV": 4.1, "resistivity_times_mean_free_path_along_best_axis_1e-16_ohm_m2": 13.6, "resistivity_times_mean_free_path_along_worst_axis_1e-16_ohm_m2": 20.9}, "structure": {"cell": {"a": 5.512, "c": 9.005}, "sites": [["Y", "1a", 0, 0, 0], ["Y", "1a", 0, 0, 0.3687], ["Y", "1b", "1/3", "2/3", 0.5068], ["Mg", "1b", "1/3", "2/3", 0.8764], ["Al", "1c", "2/3", "1/3", 0.442], ["Al", "1c", "2/3", "1/3", 0.9369], ["Al", "3d", 0.4971, 0.5029, 0.188], ["Al", "3d", 0.8371, 0.1629, 0.6906]], "relaxed_in": "r²SCAN", "starting_structure": "a calculated one from the Alexandria database"}, "ground_state": {"method": "r²SCAN", "program": "dft", "energy_above_hull_meV_per_atom": 32, "magnetic_order": "none"}, "notes_on_the_results": {"notes": ["The plasma frequency is 3.23 eV in the ab plane and 4.10 along c, with a root mean square of 3.54. On their own k-mesh, these sums have 0.54 states per eV and atom at the Fermi level.", "The resistivity times λ is 20.9 × 10⁻¹⁶ Ω m² in the ab plane and 13.6 along c, with a harmonic mean of 17.7.", "The remaining notes are on the crystal's structure and ground state.", "Another structure of this formula, one from Alexandria in space group R3m, lies 9 meV per atom below the crystal."]}, "run_times": {"this_property": ["r²SCAN single point with band energies, 7 runs (12 atoms, 240 k-points): from 6 s (bands at 44 k-points) to 19 s (bands at 806 k-points) on 16 vCPUs, summing to 97 s.", "BoltzTraP2, band interpolation and Boltzmann transport, 4 runs (12 atoms, 7 bands): from 3 s (44 irreducible k-points) to 7 s (806 irreducible k-points) on 4 vCPUs (Intel Xeon), summing to 19 s.", "Together these used 27 vCPU-minutes."]}}